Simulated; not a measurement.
{"formula": "Bi2MnCrO6", "space_group": "P1", "property": "electric field gradients and quadrupole couplings", "method": {"name": "r²SCAN+U (U = 1.7 eV on Mn and 1 eV on Cr)", "program": "dft", "known_error": "In our tests on 74 crystals, none a known magnet or with a U, 83 quadrupole couplings lay typically 10% from the measured ones, but small ones can be far off, and in four salts with nearly degenerate d orbitals Fe's Mössbauer splittings were mostly 1.6 to 3 times too large."}, "notes": ["The gradients are for atoms at rest. Vzz is the tensor's principal value of largest size. A coupling is the size of eQVzz/h, for the isotope's tabulated quadrupole moment Q (Stone, IAEA, INDC(NDS)-0833, 2021, and for Bi arXiv:2503.19488). A site's number counts its element's sites in the structure's order. The gradients are calculated with harder PAW data than usual, which can change the gradients at elements other than Bi by about a tenth.", "Spin–orbit coupling is left out, which can move the gradients at and beside Bi. In our tests it moved some heavy elements' by next to nothing, and Bi's in Bi₂Se₃ by over half.", "The gradients are those of the magnetic state, whose order, uneven filling of the orbitals or slight distortion can give a site a gradient or an asymmetry that the structure's symmetry forbids. Where it makes a site's atoms differ, the largest is given. An NQR line leaves out the hyperfine field of that order, which would split it.", "The remaining notes are on the crystal's structure and ground state.", "In our tests on oxides, the gap in r²SCAN with a U missed measured ones by 0.5 eV on average, and was about as often too wide as too narrow.", "r²SCAN+U can choose the wrong magnetic order, or give one to a crystal that really has none."], "caution": "The crystal's structure or ground state is in some doubt; see the notes after the results.", "values": {"sites": {"Bi1": {"Vzz_1e21_V_per_m2": -28.2, "asymmetry": 0.2, "Vzz_axis": "at 24° to its shortest bond (to O)", "isotope": "209Bi", "quadrupole_coupling_size_MHz": 288, "highest_NQR_line_MHz": 47.9}, "Bi2": {"Vzz_1e21_V_per_m2": -25.8, "asymmetry": 0.42, "Vzz_axis": "at 23° to its shortest bond (to O)", "isotope": "209Bi", "quadrupole_coupling_size_MHz": 264, "highest_NQR_line_MHz": 43.3}, "Mn": {"Vzz_1e21_V_per_m2": -3.03, "asymmetry": 0.19, "isotope": "55Mn", "quadrupole_coupling_size_MHz": 24.2, "highest_NQR_line_MHz": 7.2}, "Cr": {"Vzz_1e21_V_per_m2": -1.12, "asymmetry": 0.6, "isotope": "53Cr", "quadrupole_coupling_size_MHz": 4.05, "highest_NQR_line_MHz": 2.14}, "O1": {"Vzz_1e21_V_per_m2": -5.91, "asymmetry": 0.4, "isotope": "17O", "quadrupole_coupling_size_MHz": 3.66, "highest_NQR_line_MHz": 1.07}, "O2": {"Vzz_1e21_V_per_m2": -3.58, "asymmetry": 0.37, "isotope": "17O", "quadrupole_coupling_size_MHz": 2.22, "highest_NQR_line_MHz": 0.648}, "O3": {"Vzz_1e21_V_per_m2": -1.97, "asymmetry": 0.66, "isotope": "17O", "quadrupole_coupling_size_MHz": 1.22, "highest_NQR_line_MHz": 0.341}, "O4": {"Vzz_1e21_V_per_m2": 3.7, "asymmetry": 0.33, "isotope": "17O", "quadrupole_coupling_size_MHz": 2.29, "highest_NQR_line_MHz": 0.673}, "O5": {"Vzz_1e21_V_per_m2": 4.3, "asymmetry": 0.25, "isotope": "17O", "quadrupole_coupling_size_MHz": 2.66, "highest_NQR_line_MHz": 0.79}, "O6": {"Vzz_1e21_V_per_m2": -5.6, "asymmetry": 0.3, "isotope": "17O", "quadrupole_coupling_size_MHz": 3.47, "highest_NQR_line_MHz": 1.02}}}, "structure": {"cell": {"a": 5.392, "b": 5.451, "c": 5.637, "alpha": 118.69, "beta": 117.7, "gamma": 90.14}, "sites": [["Bi", "1a", 0, 0, 0], ["Bi", "1a", 0.4858, 0.5043, 0.0018], ["Mn", "1a", 0.7693, 0.3329, 0.5554], ["Cr", "1a", 0.2806, 0.8421, 0.5664], ["O", "1a", 0.0765, 0.1501, 0.5602], ["O", "1a", 0.1155, 0.6424, 0.1063], ["O", "1a", 0.4506, 0.1083, 0.0492], ["O", "1a", 0.5474, 0.6088, 0.6616], ["O", "1a", 0.6112, 0.1161, 0.6637], ["O", "1a", 0.9645, 0.6384, 0.5547]], "relaxed_in": "r²SCAN+U (U = 1.7 eV on Mn and 1 eV on Cr)", "starting_structure": "a calculated one from the Alexandria database"}, "ground_state": {"method": "r²SCAN+U", "program": "dft", "energy_above_hull_meV_per_atom": 41, "magnetic_order": "ferromagnetic"}, "notes_on_the_results": {"notes": ["By Löwdin's projections, Bi1's p orbital along the axis of Vzz holds 0.61 electrons, and the two across it 0.53 each on average; Bi2's p orbital along the axis of Vzz holds 0.60 electrons, and the two across it 0.53 each on average. These counts move charge from anions to cations, so they compare only between sites with like neighbours, and to about 0.03 electron. In our tests an imbalance of under 0.2 electron followed the gradient poorly.", "The remaining notes are on the crystal's structure and ground state.", "The electrons with a U may settle in several states, and this is the lowest that a search found in this cell."]}, "run_times": {"this_property": ["r²SCAN+U single point with electric field gradients (10 atoms, 392 k-points, spin-polarised, 800 eV cutoff): 2.1 min on 16 vCPUs (AMD EPYC).", "r²SCAN+U single point (10 atoms, 392 k-points, spin-polarised): 1.8 min on 16 vCPUs (AMD EPYC).", "Together these used 62 vCPU-minutes."]}}